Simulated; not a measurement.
{"formula": "Ti3Co2Ir", "space_group": "P4/mmm", "property": "plasma frequency and Fermi velocity", "method": {"name": "r²SCAN", "program": "The DFT code and BoltzTraP2 26.3.1", "known_error": "In our tests on 28 metals, its plasma frequencies missed the measured ones by 13% in the median and were mostly too high, most of all in the magnets Fe and FeSn, at 1.7 and 2.6 times the measured."}, "notes": ["BoltzTraP2 interpolated the bands from 234 irreducible k-points. The sums over the Fermi surface are at 300 K, without spin–orbit coupling. The plasma frequency is Drude's, unscreened. All electrons are taken to have one mean free path λ, which isn't calculated. Correlations that make electrons heavier are left out.", "These are the figures of the magnetic order that is given, and can change much with that order.", "The remaining notes are on the crystal's structure and ground state.", "r²SCAN puts the magnetic metals Cr, Fe and Co too low in energy beside many of their compounds, so one that has been made can seem unstable, most of all where that element is among its competing phases.", "r²SCAN can give a metal moments that are too large, or that the real one lacks, and can choose the wrong order."], "caution": "The crystal's structure or ground state is in some doubt; see the notes after the results.", "structure": {"cell": {"a": 3.017, "c": 9.143}, "sites": [["Ti", "1a", 0, 0, 0], ["Ti", "2g", 0, 0, 0.3223], ["Co", "2h", 0.5, 0.5, 0.165], ["Ir", "1d", 0.5, 0.5, 0.5]], "relaxed_in": "r²SCAN", "starting_structure": "a calculated one from the Alexandria database"}, "values": {"plasma_frequency_eV": 3.34, "rms_fermi_velocity_1e5_m_per_s": 3.04, "resistivity_times_mean_free_path_1e-16_ohm_m2": 14.5, "lowest_plasma_frequency_eV": 2.22, "highest_plasma_frequency_eV": 3.78, "resistivity_times_mean_free_path_along_best_axis_1e-16_ohm_m2": 11.4, "resistivity_times_mean_free_path_along_worst_axis_1e-16_ohm_m2": 31.8, "spin_polarisation_of_current_percent": 32}, "ground_state": {"method": "r²SCAN", "program": "dft", "energy_above_hull_meV_per_atom": 24, "magnetic_order": "ferromagnetic", "kind_of_order_is_decided_in_this_method": false}, "notes_on_the_results": {"notes": ["The plasma frequency is 3.78 eV in the ab plane and 2.22 along c, with a root mean square of 3.34.", "The resistivity times λ is 11.4 × 10⁻¹⁶ Ω m² in the ab plane and 31.8 along c, with a harmonic mean of 14.5.", "The mean plasma frequency is 2.71 eV for the majority spin and 1.94 eV for the minority spin, which add in squares. In these sums the two spins have 0.54 and 0.10 states per eV and atom, with root-mean-square velocities of 2.70 and 4.40 × 10⁵ m/s. With one relaxation time, the current's spin polarisation is 32%, in favour of the majority spin.", "The remaining notes are on the crystal's structure and ground state.", "The magnetic order is undecided, since the lowest states are too close to rank with confidence."]}, "run_times": {"this_property": ["r²SCAN single point with band energies (6 atoms, 1,024 k-points, bands at 98 k-points, spin-polarised): 34 s on 4 vCPUs (Intel Xeon).", "r²SCAN single point with band energies, 2 runs (6 atoms, 1,024 k-points, spin-polarised): 12 s (bands at 320 k-points) and 14 s (bands at 234 k-points) on 16 vCPUs.", "BoltzTraP2, band interpolation and Boltzmann transport, 2 runs (6 atoms, 12 bands): 6 s (98 irreducible k-points) and 6 s (234 irreducible k-points) on 4 vCPUs (Intel Xeon).", "Together these used 10 vCPU-minutes."]}}